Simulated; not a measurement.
{"formula": "C8H6CuN3", "space_group": "P2_1/c", "property": "Bader charges", "method": {"name": "r²SCAN+rVV10, with Bader's analysis of the density", "program": "our DFT code", "known_error": "In our tests on over 100 crystals, our DFT code's and VASP's mean charges of an element differed by 0.01 e in the median, and by about 0.3 e at most, in perchlorates, where our DFT code's match a calculation with all the electrons."}, "notes": ["Sites are numbered by element in the order of the structure's list, and are given only where an element's atoms differ by 0.05 e or more.", "A Bader charge is not an oxidation state: in a salt it's usually smaller, and in an alloy it also counts how the atoms share the space.", "Our own script averages the atoms' charges, and gives any maximum of the density on a bond between two like atoms of a non-metal or metalloid to those atoms.", "The remaining notes are on the crystal's structure and ground state.", "The gap in r²SCAN+rVV10 is typically 20 to 30% too narrow, by our tests."], "structure": {"cell": {"a": 5.902, "b": 12.58, "c": 10.625, "beta": 120.73}, "sites": [["Cu", "4e", 0.1005, 0.056, 0.2292], ["C", "4e", 0.0731, 0.2439, 0.8751], ["C", "4e", 0.1661, 0.1634, 0.9773], ["C", "4e", 0.1992, 0.0586, 0.6765], ["C", "4e", 0.4039, 0.7, 0.4797], ["C", "4e", 0.4365, 0.1397, 0.0558], ["C", "4e", 0.4401, 0.0645, 0.6852], ["C", "4e", 0.4604, 0.5574, 0.3345], ["C", "4e", 0.4855, 0.2212, 0.4155], ["N", "4e", 0.2112, 0.5181, 0.2702], ["N", "4e", 0.2277, 0.1974, 0.3432], ["N", "4e", 0.3946, 0.0086, 0.2154], ["H", "4e", 0.0283, 0.1161, 0.9924], ["H", "4e", 0.0233, 0.1049, 0.611], ["H", "4e", 0.1357, 0.7377, 0.1866], ["H", "4e", 0.1927, 0.6868, 0.4236], ["H", "4e", 0.393, 0.6727, 0.1114], ["H", "4e", 0.5028, 0.1159, 0.6275]], "relaxed_in": "r²SCAN+rVV10", "starting_structure": "a measured one from the Crystallography Open Database"}, "values": {"mean_charges_e": {"Cu": 0.7, "C": 0.35, "N": -1.31, "H": 0.07}, "charges_of_unlike_sites_e": {"C1": 0.52, "C2": -0.02, "C3": 0.44, "C4": -0.03, "C5": 0.01, "C6": 0.42, "C7": 0.97, "C8": 0.52}, "mean_basin_volumes_Å3": {"Cu": 15.8, "C": 9.9, "N": 12.9, "H": 6.0}}, "ground_state": {"method": "r²SCAN+rVV10", "program": "our DFT code", "energy_above_hull_meV_per_atom": 205, "magnetic_order": "none"}, "notes_on_the_results": {"notes": ["The remaining notes are on the crystal's structure and ground state.", "Its volume ends 7% smaller than in the measured structure from which it began. The calculation leaves out thermal and zero-point expansion."]}, "run_times": {"this_property": ["Our DFT code, r²SCAN+rVV10 single point with Bader charges (72 atoms, 60 k-points): 49 s on 16 vCPUs (AMD EPYC)."]}}